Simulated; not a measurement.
{"series": "Knocking Zr, kicked with any ligands of its own, off bare monoclinic ZrO₂(-111), along the normal, after a modification (O replaced by 2 Cl)", "what_changes": "the coverage, and with it the site", "about": "These values are gathered from the members' own records, and the series may have further members that aren't given here. A pair of members is compared in the methods that have both. The methods disagree on it if two put it in opposite orders, each by more than any stated margin, and it's otherwise too close to tell if one is within that margin. Signs are counted likewise. A percentage is null where the mean size is within the margin. Agreement between methods doesn't show that they're right.", "quantities": [{"quantity": "the least kick that takes it off, in eV", "methods_and_checks": ["Molecular dynamics in r²SCAN in VASP, on few k-points, with each threshold found to within 3%. Where surfaces are compared, each has one site, chosen for its few bonds to the host, and beside a foreign atom if any is. It needn't be the easiest site. A group's atoms all get the same velocity, and the threshold for a recoil of just one of them could be quite different. A sample was searched again in other functionals. Three thresholds in r²SCAN were checked against electron-beam damage. A threshold's largest part is the energy to free an atom, which was checked by 24 elements' cohesive energies, without zero-point or spin–orbit terms. In r²SCAN those are a mean of 0.36 eV (6%) off, and the differences between elements 0.51 eV (25%), of which 94% have the right sign. The three thresholds meet the marks that were set beforehand, and those differences miss theirs, of 20%. Neither check has a surface of this sort, so it's unchecked."], "members": [{"member": "none: Zr from atom 96, with 6 bonds to O", "note": "ZrO₂ leaves. Its own record lists doubts.", "r²SCAN": 17.7}, {"member": "1 in the cell, or 0.8 per nm²: Zr from atom 97, with 7 bonds to Cl and O", "note": "ZrCl₂O leaves. Its own record lists doubts.", "r²SCAN": 19.5}, {"member": "4 in the cell, or 3.0 per nm²: Zr from atom 98, with 6 bonds to Cl and O", "note": "ZrCl₂O leaves. It probably has to squeeze past another atom. Its own record lists doubts.", "r²SCAN": 20.2}, {"member": "7 in the cell, or 5.3 per nm²: ZrCl₃ from atom 95, with 3 bonds to Cl", "note": "ZrCl₄ leaves. Its own record lists doubts.", "r²SCAN": 2.0}, {"member": "9 in the cell, or 6.8 per nm²: ZrCl₂ from atom 93, with 4 bonds to Cl", "note": "Zr₂Cl₈ leaves. Its own record lists doubts.", "r²SCAN": 3.03}]}, {"quantity": "the frozen removal energy, in eV", "methods_and_checks": ["In VASP, on few k-points. The energy to take the kicked atoms far away with every atom frozen, theirs and the slab's, as single points on the r²SCAN structure. The slab and the free atoms are each neutral, and each the lowest that a few starting spins led to. The other methods start from r²SCAN's electronic states, and only rVV10 has long-range dispersion. Nothing relaxes, so it's more than a desorption energy. It can't be measured."], "members": [{"member": "none: Zr from atom 96, with 6 bonds to O", "note": "Its own record lists doubts.", "r²SCAN": 23.54, "r²SCAN+rVV10": 23.86, "PBEsol": 24.06, "RPBE": 21.76, "HSE06": 23.94}, {"member": "1 in the cell, or 0.8 per nm²: Zr from atom 97, with 7 bonds to Cl and O", "note": "Its own record lists doubts.", "r²SCAN": 23.63, "r²SCAN+rVV10": 23.96, "PBEsol": 23.94, "RPBE": 21.66, "HSE06": 24.17}, {"member": "4 in the cell, or 3.0 per nm²: Zr from atom 98, with 6 bonds to Cl and O", "note": "Its own record lists doubts.", "r²SCAN": 22.32, "r²SCAN+rVV10": 22.66, "PBEsol": 22.67, "RPBE": 20.45, "HSE06": 22.88}, {"member": "7 in the cell, or 5.3 per nm²: ZrCl₃ from atom 95, with 3 bonds to Cl", "note": "Its own record lists doubts.", "r²SCAN": 6.03, "r²SCAN+rVV10": 6.36, "PBEsol": 5.94, "RPBE": 4.97, "HSE06": 6.03}, {"member": "9 in the cell, or 6.8 per nm²: ZrCl₂ from atom 93, with 4 bonds to Cl", "note": "Its own record lists doubts.", "r²SCAN": 10.55, "r²SCAN+rVV10": 10.88, "PBEsol": 10.59, "RPBE": 9.27, "HSE06": 10.68}], "agreement": {"margin": 0.1, "all methods": {"on_each_member's_sign": {"agree": 5, "disagree": 0}, "on_each_pair's_order": {"agree": 9, "disagree": 1}}, "r²SCAN+rVV10 against r²SCAN": {"on_each_member's_sign": {"agree": 5, "disagree": 0}, "on_each_pair's_order": {"agree": 9, "disagree": 0, "too_close_to_tell": 1}, "mean_difference": 0.33, "mean_absolute_difference_as_percent_of_the_mean_size": 1.9, "mean_absolute_difference_in_changes_between_members_as_percent_of_their_mean_size": 0.1}, "PBEsol against r²SCAN": {"on_each_member's_sign": {"agree": 5, "disagree": 0}, "on_each_pair's_order": {"agree": 9, "disagree": 0, "too_close_to_tell": 1}, "mean_difference": 0.226, "mean_absolute_difference_as_percent_of_the_mean_size": 1.5, "mean_absolute_difference_in_changes_between_members_as_percent_of_their_mean_size": 3.2}, "RPBE against r²SCAN": {"on_each_member's_sign": {"agree": 5, "disagree": 0}, "on_each_pair's_order": {"agree": 9, "disagree": 0, "too_close_to_tell": 1}, "mean_difference": -1.59, "mean_absolute_difference_as_percent_of_the_mean_size": 9.2, "mean_absolute_difference_in_changes_between_members_as_percent_of_their_mean_size": 5.0}, "HSE06 against r²SCAN": {"on_each_member's_sign": {"agree": 5, "disagree": 0}, "on_each_pair's_order": {"agree": 9, "disagree": 0, "too_close_to_tell": 1}, "mean_difference": 0.326, "mean_absolute_difference_as_percent_of_the_mean_size": 1.9, "mean_absolute_difference_in_changes_between_members_as_percent_of_their_mean_size": 3.2}}}]}